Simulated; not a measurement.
{"formula": "Rb3Nd2PmS6", "space_group": "C2/m", "property": "effective masses", "method": {"name": "r²SCAN+rVV10 without spin–orbit coupling or phonons, as the bare bands' conductivity masses, averaged over each edge's carriers at 300 K", "program": "Our DFT code and BoltzTraP2 26.3.1", "known_error": "We have no test with 4f electrons in the core, and in our tests against HSE06 with spin–orbit coupling, r²SCAN's mean masses were 8% off for the electrons of 12 semiconductors and 13% off for the holes of nine, which were mostly too light."}, "notes": ["A carrier's mass is the harmonic mean over directions.", "The distance to the next band is the least at one k-point, among the states within 0.1 eV of the edge.", "Real 4f levels, which are left out, can lie within the gap, and then take the place of a band edge.", "Spin–orbit coupling splits a degenerate valence top, and can make the holes' density-of-states mass lighter.", "Coordinates of k are in the reciprocal axes of the conventional cell.", "The remaining notes are on the crystal's structure and ground state.", "Nd and Pm are calculated as trivalent, with their 4f electrons held in the core, so those moments and levels are left out. Their PAW files are pslibrary's, regenerated with an added f projector that was set by agreement with VASP.", "The gap in r²SCAN+rVV10 is usually too narrow, but the 4f levels that are left out, above all Pr's and Tb's, can really lie inside a wide gap, and make the real one narrower still."], "caution": "Some of these results are doubtful; see the notes after them.", "values": {"electron_mass_mₑ": 0.56, "electron_masses_by_direction_mₑ": {"along a": 0.5, "along b": 0.5, "normal to the ab plane": 0.7}, "electron_density_of_states_mass_mₑ": 1.4, "effective_density_of_conduction_states_at_300_K_per_cm3": 4e+19, "conduction_bottom_at": "zone-boundary point k = (0.5, 0.5, −0.5)", "distance_to_the_next_conduction_band_eV": 0.45, "hole_mass_mₑ": 0.98, "hole_masses_by_direction_mₑ": {"along b": 0.71, "along a": 0.72, "normal to the ab plane": 3.9}, "hole_density_of_states_mass_mₑ": 1.8, "effective_density_of_valence_states_at_300_K_per_cm3": 6.1e+19, "valence_top_at": "Γ", "distance_to_the_next_valence_band_eV": 0.0}, "structure": {"cell": {"a": 7.244, "b": 12.547, "c": 8.003, "beta": 107.57}, "sites": [["Rb", "2a", 0, 0, 0], ["Rb", "4g", 0, 0.3328, 0], ["Nd", "4h", 0, 0.1665, 0.5], ["Pm", "2d", 0, 0.5, 0.5], ["S", "4i", 0.2352, 0, 0.7], ["S", "8j", 0.2322, 0.3343, 0.6996]], "relaxed_in": "r²SCAN+rVV10", "starting_structure": "a calculated one from the Alexandria database"}, "ground_state": {"method": "r²SCAN+rVV10", "program": "our DFT code", "energy_above_hull_meV_per_atom": 0, "magnetic_order_without_4f_moments": "none"}, "notes_on_the_results": {"notes": ["Two bands meet at the valence top, to within 5 meV.", "A check of the slopes at some points suggests that the interpolation makes the holes about 9% too heavy."]}, "run_times": {"this_property": ["Our DFT code, r²SCAN+rVV10 single point with band energies, 6 runs (12 atoms, 30 k-points): from 15 s (bands at 55 k-points) to 23 s (bands at 289 k-points) on 16 vCPUs (Intel Xeon), summing to 1.8 min.", "BoltzTraP2, band interpolation and Boltzmann transport (12 atoms, 8 bands, 709 irreducible k-points): 40 s on 4 vCPUs (AMD EPYC).", "Together these used 32 vCPU-minutes."]}}